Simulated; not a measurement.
{"formula": "C24H36N2O4S2", "space_group": "P-1", "property": "Bader charges", "method": {"name": "r²SCAN+rVV10, with Bader's analysis of the density", "program": "our DFT code", "known_error": "In our tests on over 100 crystals, our DFT code's and VASP's mean charges of an element differed by 0.01 e in the median, and by about 0.3 e at most, in perchlorates, where our DFT code's match a calculation with all the electrons."}, "notes": ["Sites are numbered by element in the order of the structure's list, and are given only where an element's atoms differ by 0.05 e or more.", "A Bader charge is not an oxidation state: in a salt it's usually smaller, and in an alloy it also counts how the atoms share the space.", "Our own script averages the atoms' charges, and gives any maximum of the density on a bond between two like atoms of a non-metal or metalloid to those atoms.", "The remaining notes are on the crystal's structure and ground state.", "In a crystal of molecules, the gap in r²SCAN+rVV10 was typically 35 to 45% narrower than by G₀W₀ in our tests."], "caution": "The crystal's structure or ground state is in some doubt; see the notes after the results.", "values": {"mean_charges_e": {"C": 0.03, "H": 0.03, "O": -1.39, "N": -1.38, "S": 3.18}, "charges_of_unlike_sites_e": {"C1": 0.0, "C2": -0.03, "C3": -0.02, "C4": -0.03, "C5": -0.02, "C6": -0.01, "C7": -0.02, "C8": 0.07, "C9": 0.35, "C10": -0.2, "C11": -0.02, "C12": 0.33, "H1": -0.01, "H2": 0.04, "H3": 0.01, "H4": 0.04, "H5": 0.07, "H6": 0.02, "H7": 0.03, "H8": 0.06, "H9": 0.08, "H10": 0.04, "H11": 0.05, "H12": -0.01, "H13": 0.03, "H14": 0.0, "H15": 0.04, "H16": 0.02, "H17": 0.06, "H18": 0.01}, "mean_basin_volumes_Å3": {"C": 9.7, "H": 6.7, "O": 17.7, "N": 10.8, "S": 5.5}}, "structure": {"cell": {"a": 5.056, "b": 9.71, "c": 12.455, "alpha": 96.56, "beta": 99.38, "gamma": 97.5}, "sites": [["C", "2i", -0.0724, 0.219, 0.031], ["C", "2i", -0.0011, 0.1594, 0.1265], ["C", "2i", 0.1171, 0.1842, 0.5414], ["C", "2i", 0.0955, 0.3371, 0.0132], ["C", "2i", 0.3254, 0.8421, 0.0497], ["C", "2i", 0.23, 0.2159, 0.2031], ["C", "2i", 0.3248, 0.3961, 0.0899], ["C", "2i", 0.4135, 0.2035, 0.5965], ["C", "2i", 0.4108, 0.4925, 0.4432], ["C", "2i", 0.3921, 0.3351, 0.1844], ["C", "2i", 0.4768, 0.075, 0.6501], ["C", "2i", 0.4859, 0.3332, 0.6838], ["H", "2i", -0.0133, 0.1509, 0.5985], ["H", "2i", 0.1307, 0.9321, 0.8585], ["H", "2i", 0.0747, 0.1042, 0.4693], ["H", "2i", 0.0583, 0.2805, 0.5148], ["H", "2i", 0.0449, 0.3848, 0.9392], ["H", "2i", 0.3707, 0.7733, 0.1112], ["H", "2i", 0.3056, 0.9441, 0.0924], ["H", "2i", 0.2488, 0.5562, 0.4461], ["H", "2i", 0.2849, 0.169, 0.2768], ["H", "2i", 0.2993, 0.6544, 0.2779], ["H", "2i", 0.3131, 0.384, 0.4178], ["H", "2i", 0.3139, 0.9109, 0.3058], ["H", "2i", 0.4988, 0.8582, 0.0079], ["H", "2i", 0.3436, 0.0541, 0.7093], ["H", "2i", 0.3616, 0.3199, 0.7469], ["H", "2i", 0.4438, 0.9812, 0.5892], ["H", "2i", 0.4527, 0.4892, 0.0772], ["H", "2i", 0.5415, 0.2179, 0.5342], ["O", "2i", 0.1309, 0.5134, 0.771], ["O", "2i", 0.2527, 0.6865, 0.646], ["N", "2i", 0.4295, 0.4613, 0.638], ["S", "2i", 0.3263, 0.5837, 0.7155]], "relaxed_in": "r²SCAN+rVV10", "starting_structure": "a measured one from the Crystallography Open Database"}, "ground_state": {"method": "r²SCAN+rVV10", "program": "our DFT code", "energy_above_hull_meV_per_atom": 152, "magnetic_order": "none"}, "notes_on_the_results": {"notes": ["The basins leave out 3% of the cell, where the density is under 0.001 electrons per bohr³.", "The remaining notes are on the crystal's structure and ground state.", "The crystal's relaxation moved far from the starting structure.", "Its volume ends 10% smaller than in the measured structure from which it began. The calculation leaves out thermal and zero-point expansion."]}, "run_times": {"this_property": ["Our DFT code, r²SCAN+rVV10 single point with Bader charges (68 atoms, 80 k-points): 41 s on 16 vCPUs (AMD EPYC)."]}}